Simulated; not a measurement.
{"formula": "Y5Al", "space_group": "P4/mmm", "property": "magnetic ground state among collinear orders", "method": {"name": "r²SCAN", "program": "dft", "known_error": "On metals with no moment on V to Ni or in an f shell in our tests, it told rightly whether a magnet has a net moment or is an antiferromagnet in 4 of 7, gave moments to 7 of 18 that have no magnetic order, and made weak magnets' moments several times too large. Its competing phases and elements may have used any of our builds. Put on one zero, their energies agreed within 0.13 meV per atom in nine of ten, but about one magnetic run in fifty ended in another state."}, "notes": ["The moments are spins alone, and a site's is that within a sphere whose radius is about 0.4 of its atom's shortest bond.", "A label such as Y1 counts that element's sites, in the structure's order.", "r²SCAN can give a metal moments that are too large, or that the real one lacks, and can choose the wrong order."], "caution": "Some of these results are doubtful; see the notes after them.", "values": {"magnetic_order": "antiferromagnetic", "kind_of_order_is_decided_in_this_method": true, "net_moment_μB_per_formula_unit": 0.0, "site_moments_μB": {"Y1": [0.62, -0.62], "Y2": [0.27, -0.27], "Y3": [0.13, -0.13]}, "list_of_orders": [{"order": "the ground state's order (spins opposed in all of the Y2–Y2 pairs at 3.58 Å, none of the Y1–Y1 pairs at 3.69 Å, all of the Y1–Y2 pairs at 4.88 Å and all at 6.12 Å)", "energy_meV_per_magnetic_atom": -3.3}, {"order": "spins opposed in none of the Y2–Y2 pairs at 3.58 Å, none of the Y1–Y1 pairs at 3.69 Å, all of the Y1–Y2 pairs at 4.88 Å and all at 6.12 Å", "energy_meV_per_magnetic_atom": 0}, {"order": "spins opposed in all of the Y2–Y2 pairs at 3.58 Å (0.3 μB on only 2/3 of the Y)", "energy_meV_per_magnetic_atom": 24}]}, "structure": {"cell": {"a": 3.691, "c": 13.343}, "sites": [["Y", "1a", 0, 0, 0], ["Y", "2g", 0, 0, 0.3657], ["Y", "2h", 0.5, 0.5, 0.1863], ["Al", "1d", 0.5, 0.5, 0.5]], "relaxed_in": "r²SCAN", "starting_structure": "a calculated one from the Alexandria database"}, "ground_state": {"method": "r²SCAN", "program": "dft", "energy_above_hull_meV_per_atom": 49}, "notes_on_the_results": {"notes": ["By their coarse meshes of k-points, the list's energies can be several meV off.", "Spins are parallel out to 13.31 Å, and opposed in all of the Y1–Y1 pairs at 13.34 Å and in all at 13.84 Å. That leaves out the Y atoms with smaller moments. The spins form alternating (001) layers, 13.3 Å apart.", "This is the lowest state found from 13 collinear starts. The list's distances and energies, per magnetic atom, are from rougher runs with fewer k-points, on the structure relaxed from parallel spins. With the full k-points, and relaxed only where that promised a gain, this state lies 7.3 meV per magnetic atom below the state that parallel spins led to. Relaxing this order promised next to no gain, so its structure is the one to which the parallel start relaxed. Some spins of a parallel start turned over by themselves, so there is no relaxed parallel state to compare with. The list leaves out further states, from +54 up. The atoms that count as magnetic here are 1/5 of the Y."]}}